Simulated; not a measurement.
{"formula": "Ba2PdH2S10O34", "space_group": "P-1", "property": "refractive index and optical absorption", "method": {"name": "r²SCAN by independent particles, moved to HSE06's gap, without excitons, local fields, phonons or spin–orbit coupling", "program": "dft", "known_error": "In our tests on 54 crystals with direct gaps over 1.2 eV, it missed the refractive index measured below the gap by 3% on average, while Abbe numbers were about a quarter too high, and absorption near the edge was often only half the measured."}, "notes": ["If this gap lies between the filled and the empty d levels of Pd, excitations within that shell can absorb light far below it.", "The onsets share the error of HSE06's gap. We have no test on such crystals, and in our tests on nine compounds of Pd, Pt or Ir without moments, none an oxide, fluoride or chloride, HSE06 missed the measured gap by 0.3 eV on average, either way.", "Coordinates of k are in the reciprocal axes of the conventional cell.", "The remaining notes are on the crystal's structure and ground state.", "In our tests on compounds of Rh, Ir, Pd, Pt or Au with oxygen or a halogen, the gap in r²SCAN was typically 30 to 50% narrower than HSE06's, which may itself be too wide."], "caution": "Some of these results are doubtful; see the notes after them.", "structure": {"cell": {"a": 8.954, "b": 9.35, "c": 9.476, "alpha": 119.78, "beta": 97.33, "gamma": 92.14}, "sites": [["Ba", "2i", 0.2616, 0.2847, 0.587], ["Pd", "1a", 0, 0, 0], ["H", "2i", 0.4221, 0.0933, 0.9388], ["S", "2i", 0.0737, 0.8285, 0.2077], ["S", "2i", 0.1341, 0.7428, 0.708], ["S", "2i", 0.3012, 0.5944, 0.0974], ["S", "2i", 0.3536, 0.3802, 0.2299], ["S", "2i", 0.387, 0.9244, 0.6774], ["O", "2i", 0.0013, 0.2366, 0.7082], ["O", "2i", 0.019, 0.7792, 0.6149], ["O", "2i", 0.0355, 0.1519, 0.9103], ["O", "2i", 0.128, 0.5775, 0.6798], ["O", "2i", 0.1511, 0.6659, 0.0675], ["O", "2i", 0.1685, 0.8729, 0.8859], ["O", "2i", 0.1945, 0.9603, 0.3006], ["O", "2i", 0.2433, 0.5088, 0.1905], ["O", "2i", 0.265, 0.3552, 0.3334], ["O", "2i", 0.2817, 0.0294, 0.6629], ["O", "2i", 0.295, 0.7566, 0.6442], ["O", "2i", 0.3209, 0.4723, 0.9355], ["O", "2i", 0.3488, 0.2386, 0.068], ["O", "2i", 0.4204, 0.7231, 0.2022], ["O", "2i", 0.4709, 1, 0.8539], ["O", "2i", 0.4942, 0.8623, 0.5688], ["O", "2i", 0.4987, 0.4777, 0.3083]], "relaxed_in": "r²SCAN", "starting_structure": "a calculated one from the Materials Project"}, "values": {"refractive_index_at_long_wavelengths": 1.61, "electronic_permittivity": 2.58, "refractive_index_at_589_nm": 1.62, "refractive_index_at_589_nm_by_polarisation": {"at 47° from a": 1.59, "at 45° from a": 1.64, "at 13° from b": 1.64}, "birefringence_at_long_wavelengths": 0.042, "birefringence_at_589_nm": 0.048, "abbe_number": 58, "onset_of_direct_absorption_at_1_per_μm_eV": 5.02, "onset_above_band_gap_eV": 1.2, "onset_of_direct_absorption_at_10_per_μm_eV": 5.13, "direct_absorption_at_589_nm_per_μm": 0, "efficiency_of_an_ideal_solar_cell_0.5_μm_thick_by_direct_absorption_percent": 0.0}, "ground_state": {"method": "r²SCAN", "program": "dft", "energy_above_hull_meV_per_atom": 0, "magnetic_order": "none"}, "notes_on_the_results": {"notes": ["Every transition is moved up by 1.75 eV, which makes the least direct gap 3.83 eV, as in HSE06. That is also its band gap.", "The transition across r²SCAN's least direct gap, at the zone-boundary point k = (0, 0.5, 0), is forbidden or nearly so: its Kane energy 2|p|²/m is under 0.01 eV. No transition at that point up to 3.0 eV higher has a mean Kane energy of 1 eV.", "Direct absorption that is under 1 per μm, but can still matter in a thick piece, begins at the least direct gap of 3.83 eV.", "Some polarisation reaches 1 per μm at 4.70 eV, but from 4.80 to 5.00 eV none does, and only at 7.81 eV do they all. The first polarisation lies at 27° from c and the last at 55° from a, 89° apart. In between, the strongest absorption falls back to 0.00 per μm, at 4.92 eV.", "Up to 11 eV, the mean ε₂, smoothed by 0.1 eV, has peaks of 1.0 at 5.2 eV, 0.44 at 6.0 eV, 0.41 at 7.3 eV and 0.50 at 7.8 eV.", "A weaker band lies below the main absorption, and the onset at 1 per μm may be either's."]}, "run_times": {"this_property": ["HSE06 single point with band energies (49 atoms, 18 k-points, bands at 6 k-points): 47 s on 32 vCPUs (AMD EPYC).", "r²SCAN single point with independent-particle optics (49 atoms, 36 k-points, 312 bands, k·p interpolation between the k-points): 75 s on 16 vCPUs (AMD EPYC).", "r²SCAN single point with independent-particle optics (49 atoms, 36 k-points, 1 k-point for the optics, 84 empty bands): 39 s on 16 vCPUs (AMD EPYC).", "Together these used 55 vCPU-minutes."]}}